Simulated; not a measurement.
{"formula": "InS", "space_group": "Pnnm", "property": "phonon spectrum", "method": {"name": "harmonic phonons by finite displacements in r²SCAN", "program": "The DFT code for the forces and phonopy 4.13 for the interpolation, with our own scripts for the force constants and sums", "known_error": "In our tests of r²SCAN on insulators without moments, the highest optical frequency at Γ, without any longitudinal shift, was typically 1.3% from the measured one (91 crystals) and the entropy at 298 K 1.2% (62), with nine in ten within about 6 and 4%, but one soft polar mode was 30% too low."}, "notes": ["The force constants are from frozen waves at 18 distinct wavevectors, on a superlattice that is at least 15 Å across.", "The LO–TO splitting is from Born charges and ε∞ found by perturbation theory with r²SCAN.", "The sums over the modes are given whether or not the crystal survives to each temperature, and leave out anharmonicity and thermal expansion.", "An instability between the calculated wavevectors could be missed, as could a weak one to a uniform strain.", "The Debye temperature is that of a Debye spectrum with the same mean frequency, and can lie far from the usual one, which rests on the sound waves.", "The dispersion's lines are in the reciprocal axes of the conventional cell, and run from Γ up to the wave that doubles the primitive cell. A point with * is interpolated, which is least sure for the lowest branches, and can make a real mode imaginary. At ζ = 0 the longitudinal modes have their shift for that direction.", "Wavevectors q are in the reciprocal axes of the conventional cell.", "The remaining notes are on the crystal's structure and ground state.", "The gap in r²SCAN is typically 20 to 30% too narrow, by our tests."], "caution": "The crystal's structure or ground state is in some doubt; see the notes after the results.", "structure": {"cell": {"a": 4.703, "b": 10.658, "c": 3.964}, "sites": [["In", "4g", 0.124, 0.1194, 0], ["S", "4g", 0.0417, 0.6552, 0]], "relaxed_in": "r²SCAN", "starting_structure": "a measured one from the Crystallography Open Database"}, "values": {"has_imaginary_modes": false, "highest_frequency_cm-1": 338, "optical_frequencies_at_gamma_cm-1": [41, 58, 68, 72, 84, 98, 99, 146, 155, 194, 221, 223, 227, 229, 246, 273, 275, 285, 289, 312, 338], "frequencies_at_zone_boundary_cm-1": {"q = (0, 1/2, 0)": [28, 28, 35, 35, 70, 70, 73, 73, 97, 97, 143, 143, 210, 210, 228, 228, 245, 245, 274, 274, 300, 300, 332, 332], "q = (1/2, 0, 0)": [46, 46, 53, 53, 61, 61, 64, 64, 97, 97, 168, 168, 224, 224, 231, 231, 257, 257, 258, 258, 296, 296, 325, 325], "q = (1/2, 1/2, 0)": [48, 48, 53, 53, 61, 61, 64, 64, 102, 102, 160, 160, 226, 226, 229, 229, 257, 257, 258, 258, 303, 303, 320, 320], "q = (1/2, 0, 1/2)": [56, 56, 67, 67, 72, 72, 97, 97, 118, 118, 158, 158, 203, 203, 216, 216, 268, 268, 284, 284, 298, 298, 318, 318], "q = (0, 0, 1/2)": [57, 57, 65, 65, 66, 66, 104, 104, 114, 114, 169, 169, 218, 218, 230, 230, 275, 275, 281, 281, 298, 298, 324, 324], "q = (0, 1/2, 1/2)": [58, 58, 66, 66, 68, 68, 108, 108, 114, 114, 159, 159, 224, 224, 226, 226, 274, 274, 278, 278, 310, 310, 318, 318], "q = (1/2, 1/2, 1/2)": [61, 61, 64, 64, 78, 78, 102, 102, 112, 112, 147, 147, 205, 205, 217, 217, 271, 271, 283, 283, 308, 308, 310, 310]}, "dispersion_cm-1": {"(ζ, 0, 0)": {"ζ = 0": [0, 0, 0, 41, 58, 68, 72, 84, 99, 106, 146, 155, 220, 221, 223, 227, 229, 246, 273, 275, 285, 312, 322, 338], "ζ = 1/8*": [17, 18, 21, 43, 56, 67, 71, 78, 101, 103, 150, 157, 219, 223, 224, 230, 232, 244, 272, 274, 285, 311, 322, 336], "ζ = 1/4": [32, 37, 39, 49, 53, 64, 69, 70, 99, 103, 158, 162, 220, 225, 227, 238, 238, 240, 269, 271, 287, 307, 323, 332], "ζ = 3/8*": [44, 47, 47, 55, 57, 59, 63, 66, 96, 101, 164, 167, 222, 225, 230, 233, 248, 249, 264, 265, 291, 301, 324, 328], "ζ = 1/2": [46, 46, 53, 53, 61, 61, 64, 64, 97, 97, 168, 168, 224, 224, 231, 231, 257, 257, 258, 258, 296, 296, 325, 325]}, "(0, ζ, 0)": {"ζ = 0": [0, 0, 0, 41, 58, 68, 72, 87, 98, 99, 146, 155, 194, 221, 227, 229, 243, 246, 273, 275, 289, 312, 321, 338], "ζ = 1/8*": [7, 10, 18, 40, 57, 68, 72, 88, 96, 100, 146, 153, 196, 220, 227, 229, 244, 246, 273, 275, 290, 311, 323, 337], "ζ = 1/4*": [15, 19, 34, 38, 55, 69, 71, 90, 91, 100, 145, 148, 200, 218, 227, 228, 244, 246, 273, 275, 292, 308, 325, 336], "ζ = 3/8*": [22, 28, 33, 40, 61, 69, 71, 83, 94, 99, 143, 144, 205, 214, 227, 228, 245, 246, 274, 275, 296, 304, 328, 334], "ζ = 1/2": [28, 28, 35, 35, 70, 70, 73, 73, 97, 97, 143, 143, 210, 210, 228, 228, 245, 245, 274, 274, 300, 300, 332, 332]}, "(0, 0, ζ)": {"ζ = 0": [0, 0, 0, 41, 58, 68, 72, 84, 98, 99, 146, 155, 194, 221, 223, 227, 246, 273, 275, 285, 289, 305, 312, 338], "ζ = 1/8*": [20, 21, 38, 55, 60, 73, 79, 84, 97, 100, 150, 156, 194, 221, 222, 238, 242, 277, 280, 285, 291, 298, 317, 335], "ζ = 1/4": [39, 40, 57, 69, 73, 75, 76, 100, 100, 106, 158, 160, 199, 221, 221, 235, 255, 283, 285, 286, 289, 296, 322, 329], "ζ = 3/8*": [52, 53, 62, 66, 69, 72, 93, 109, 109, 111, 166, 166, 210, 221, 226, 231, 267, 281, 282, 284, 293, 300, 324, 325], "ζ = 1/2": [57, 57, 65, 65, 66, 66, 104, 104, 114, 114, 169, 169, 218, 218, 230, 230, 275, 275, 281, 281, 298, 298, 324, 324]}}, "density_of_states": {"bin_width_cm-1": 20, "percent_of_modes": [0, 2, 11, 14, 7, 7, 0, 7, 2, 0, 8, 8, 3, 9, 8, 9, 4]}, "mean_frequency_cm-1": 177, "mean_frequency_by_element_cm-1": {"In": 114, "S": 240}, "debye_temperature_of_the_mean_frequency_K": 340, "widest_gap_cm-1": 25, "branch_groups": [{"branches": 10, "range_cm-1": [0, 118], "kinetic_energy_percent": {"In": 85, "S": 15}}, {"branches": 2, "range_cm-1": [143, 169], "kinetic_energy_percent": {"In": 65, "S": 35}}, {"branches": 12, "range_cm-1": [194, 338], "kinetic_energy_percent": {"S": 82, "In": 18}}], "zero_point_energy_meV_per_atom": 32.9, "vibrational_free_energy_meV_per_atom": {"50 K": 32, "100 K": 27, "200 K": 7, "298 K": -24, "600 K": -162, "1000 K": -404}, "vibrational_entropy_J_per_K_mol_atoms": {"50 K": 5.2, "100 K": 13.1, "200 K": 25.9, "298 K": 34.8, "600 K": 51.5, "1000 K": 64.1}, "isochoric_heat_capacity_J_per_K_mol_atoms": {"50 K": 8.1, "100 K": 15.0, "200 K": 21.2, "298 K": 23.1, "600 K": 24.5, "1000 K": 24.8}, "isochoric_specific_heat_at_298_K_J_per_g_K": 0.315, "mean_on_site_force_constant_N_per_m": {"In": 125, "S": 120}, "rms_displacement_along_one_axis_at_298_K_Å": {"In": 0.116, "S": 0.111}, "rms_displacement_along_one_axis_at_0_K_Å": {"In": 0.043, "S": 0.053}, "rms_displacement_by_axis_at_298_K_Å": {"In": {"a": 0.135, "b": 0.1, "c": 0.111}, "S": {"a": 0.127, "b": 0.101, "c": 0.105}}}, "measured": ["Measured: heat capacity 49.5 J/(mol K).", "Measured: heat capacity 11.502 cal/(mol K) (298 K).", "Measured: heat capacity 48.1 J/(mol K) (298 K).", "Measured: highest zone-centre phonon 317.6 cm⁻¹ (single crystal, 300 K, Raman scattering).", "Measured: standard entropy 16.5 cal/(mol K) (298 K).", "Measured: standard entropy 67 J/(mol K) (298.15 K)."], "ground_state": {"method": "r²SCAN", "program": "dft", "energy_above_hull_meV_per_atom": 0, "magnetic_order": "none"}, "notes_on_the_results": {"notes": ["The optical frequencies at Γ are without the shift of the longitudinal modes, which takes none above the highest.", "The zone's boundary is listed only where a wave doubles the cell. The softest mode there has 79% of its kinetic energy on In and 21% on S, and moves the atoms mostly along c.", "The remaining notes are on the crystal's structure and ground state.", "Its volume ends 7% larger than in the measured structure from which it began, which is beyond the usual error."]}, "run_times": {"this_property": ["r²SCAN single point, 9 runs (8 atoms, 128 k-points): 10 to 26 s each on 4 vCPUs (AMD EPYC), summing to 3.0 min.", "r²SCAN single point, 63 runs: from 11 s (16 atoms, 64 k-points) to 41 s (32 atoms, 32 k-points) on 16 vCPUs (AMD EPYC), summing to 26 min.", "r²SCAN DFPT permittivity and Born charges with their ground state (8 atoms, 80 k-points, further k-points of its own for the field's response): 16 s on 16 vCPUs (AMD EPYC).", "phonopy, phonon spectrum and thermal properties from given force constants (8 atoms): 2 s on 4 vCPUs (AMD EPYC).", "phonopy, phonon density of states from given force constants (8 atoms): 2 s on 4 vCPUs (AMD EPYC).", "phonopy, phonon dispersion from given force constants (8 atoms): 2 s on 4 vCPUs (AMD EPYC).", "Together these used 7.3 vCPU-hours."]}}